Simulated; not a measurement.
{"formula": "TaRu6Ga5", "space_group": "Cmmm", "property": "electric field gradients and quadrupole couplings", "method": {"name": "r²SCAN", "program": "dft", "known_error": "In our tests on 74 crystals, 83 quadrupole couplings of various elements lay typically 10% from the measured ones, and within 25% four times in five, though small ones can be far off."}, "notes": ["The gradients are for atoms at rest. Vzz is the tensor's principal value of largest size. A coupling is the size of eQVzz/h, for the isotope's tabulated quadrupole moment Q (Stone, IAEA, INDC(NDS)-0833, 2021). A site's number counts its element's sites in the structure's order.", "Spin–orbit coupling is left out, which can move the gradients at and beside Ta. In our tests it moved some heavy elements' by next to nothing, and Bi's in Bi₂Se₃ by over half."], "caution": "Some of these results are doubtful; see the notes after them.", "structure": {"cell": {"a": 4.285, "b": 12.778, "c": 6.059}, "sites": [["Ta", "2a", 0, 0, 0], ["Ru", "4l", 0, 0.5, 0.2579], ["Ru", "8n", 0, 0.1701, 0.2517], ["Ga", "2d", 0, 0, 0.5], ["Ga", "4i", 0, 0.3364, 0], ["Ga", "4j", 0, 0.335, 0.5]], "relaxed_in": "r²SCAN", "starting_structure": "a calculated one from the Alexandria database"}, "values": {"sites": {"Ta": {"Vzz_1e21_V_per_m2": null}, "Ru1": {"Vzz_1e21_V_per_m2": 1.4, "asymmetry": 0.71, "isotope": "101Ru", "quadrupole_coupling_size_MHz": 15.6, "highest_NQR_line_MHz": 4.31}, "Ru2": {"Vzz_1e21_V_per_m2": 1.36, "asymmetry": 0.4, "isotope": "101Ru", "quadrupole_coupling_size_MHz": 15.2, "highest_NQR_line_MHz": 4.42}, "Ga1": {"Vzz_1e21_V_per_m2": -2.36, "asymmetry": 0.43, "Vzz_axis": "along c", "isotope": "69Ga", "quadrupole_coupling_size_MHz": 9.76, "highest_NQR_line_MHz": 5.03}, "Ga2": {"Vzz_1e21_V_per_m2": 1.23, "asymmetry": 0.3, "Vzz_axis": "along c", "isotope": "69Ga", "quadrupole_coupling_size_MHz": 5.09, "highest_NQR_line_MHz": 2.58}, "Ga3": {"Vzz_1e21_V_per_m2": -0.66, "asymmetry": 0.41, "Vzz_axis": "along b", "isotope": "69Ga", "quadrupole_coupling_size_MHz": 2.73, "highest_NQR_line_MHz": 1.4}}}, "ground_state": {"method": "r²SCAN", "program": "dft", "energy_above_hull_meV_per_atom": 0, "magnetic_order": "none"}, "notes_on_the_results": {"notes": ["In 10²¹ V/m², Vzz comes out as −0.3 (asymmetry 0.13) at Ta. That isn't given as a value, since it changes much with the k-points.", "By Löwdin's projections, Ga1's p orbital along the axis of Vzz holds 0.81 electrons, and the two across it 0.72 each on average; Ga2's p orbital along the axis of Vzz holds 0.72 electrons, and the two across it 0.77 each on average; Ga3's p orbital along the axis of Vzz holds 0.74 electrons, and the two across it 0.73 each on average. These counts move charge from anions to cations, so they compare only between sites with like neighbours, and to about 0.03 electron. In our tests an imbalance of under 0.2 electron followed the gradient poorly.", "At Ru1 and Ru2, a coarser mesh of k-points may change the gradient by up to a quarter, or by 0.04 × 10²¹ V/m² where it is small."]}, "run_times": {"this_property": ["r²SCAN single point with electric field gradients (12 atoms, 1,050 k-points): 16 s on 16 vCPUs (AMD EPYC).", "r²SCAN single point with electric field gradients (12 atoms, 540 k-points): 39 s on 4 vCPUs (AMD EPYC).", "r²SCAN single point (12 atoms, 540 k-points): 45 s on 4 vCPUs (AMD EPYC).", "Together these used 9.9 vCPU-minutes."]}}